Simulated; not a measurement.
{"formula": "Hf2MoCo", "space_group": "Fm-3m", "property": "relaxed structure and formation energy", "method": {"name": "r²SCAN", "program": "dft", "known_error": "On magnetic metals in our tests, it missed measured formation enthalpies by 0.08 eV per atom and volumes by 2% on average. Its competing phases and elements may have used any of our builds. Put on one zero, their energies agreed within 0.13 meV per atom in nine of ten, but about one magnetic run in fifty ended in another state."}, "notes": ["A learned potential took the relaxation's first steps, and DFT finished it. No distortion of lower symmetry was looked for, except any that an order of spins or orbitals brings, so the crystal may be unstable against one.", "The values with spin–orbit coupling rest on a further run, with no atom moved and the spins started along c. All the others leave it out.", "The hull is built from a list of measured and predicted phases of these elements, in the same method. Most of those were relaxed by a learned potential and then loosely by DFT, which in a few left the potential's cell as it was.", "In our tests the cohesive energies of 22 transition metals missed by 0.4 eV per atom on average, and a compound carries its elements' errors in proportion.", "The states at the Fermi level are averaged over about 0.1 eV.", "The formation energy is relative to hcp Hf, bcc Mo and ferromagnetic fcc Co (lower in r²SCAN than its usual form).", "Our list of phases has no other structure of this formula, so none was compared.", "r²SCAN puts the magnetic metals Cr, Fe and Co too low in energy beside many of their compounds, so one that has been made can seem unstable, most of all where that element is among its competing phases. In our tests, the formation energies of CoSb, Co₂P, Zr₂Co, HfCo₂, FeGe, FeSi and Cr₃Si lay about 0.1 to 0.2 eV per atom above measured ones, but those of Pt's alloys with Cr or Fe (CrPt₃, FePt, FePt₃ and Fe₃Pt) lay about as far below.", "r²SCAN can give a metal moments that are too large, or that the real one lacks, and can choose the wrong order."], "structure": {"cell": {"a": 6.46}, "sites": [["Hf", "8c", 0.25, 0.25, 0.25], ["Mo", "4a", 0, 0, 0], ["Co", "4b", 0.5, 0.5, 0.5]], "relaxed_in": "r²SCAN", "before_relaxation": {"source": "a calculated one from the Alexandria database", "space_group": "Fm-3m", "cell": {"a": 6.465}, "sites": [["Hf", "8c", 0.25, 0.25, 0.25], ["Mo", "4a", 0, 0, 0], ["Co", "4b", 0.5, 0.5, 0.5]]}}, "values": {"formation_energy_eV_per_atom": -0.14, "energy_above_hull_meV_per_atom": 133, "cohesive_energy_eV_per_atom": 5.91, "band_gap_eV": 0.0, "states_at_fermi_level_per_eV_per_atom": 0.69, "unenhanced_sommerfeld_coefficient_mJ_per_K2_per_mol_of_atoms": 1.62, "density_g_per_cm3": 12.61, "volume_Å3_per_atom": 16.85, "magnetic_order": "antiferromagnetic", "kind_of_order_is_decided_in_this_method": true, "net_moment_μB_per_formula_unit": 0.0, "formation_energy_with_spin_orbit_eV_per_atom": -0.148, "band_gap_with_spin_orbit_eV": 0.0, "states_at_fermi_level_with_spin_orbit_per_eV_per_atom": 0.71, "dimensions_of_bonding": 3, "is_polar": false, "nearest_neighbours_Å": {"Hf–Co": 2.8, "Hf–Mo": 2.8}, "neighbours": {"Hf": "4 Mo at 2.80 Å, 4 Co at 2.80 Å and 6 Hf at 3.23 Å", "Mo": "8 Hf at 2.80 Å and 6 Co at 3.23 Å", "Co": "8 Hf at 2.80 Å and 6 Mo at 3.23 Å"}, "lowest_mixture_of_other_formulas": [{"formula": "HfCo", "space_group": "Pm-3m", "share_of_atoms": 0.458, "formation_energy_eV_per_atom": -0.412, "structure_is_from": "the Materials Project"}, {"formula": "Hf9Mo4Co", "space_group": "P6_3/mmc", "share_of_atoms": 0.292, "formation_energy_eV_per_atom": -0.148, "structure_is_from": "the Materials Project"}, {"formula": "HfMo2", "space_group": "Fd-3m", "share_of_atoms": 0.25, "formation_energy_eV_per_atom": -0.166, "structure_is_from": "the Materials Project"}], "energy_above_that_mixture_meV_per_atom": 133}, "notes_on_the_results": {"notes": ["The relaxed crystal is itself among the listed phases, one built by analogy with a form of Hf₂MoRh."]}, "run_times": {"relaxation_and_ground_state": ["The learned potential PET-OMat, first guess at the structure, which DFT may not use (4 atoms): 6 s on 4 vCPUs (Intel Xeon).", "r²SCAN single point, 10 runs: from 6 s (4 atoms, 9×9×9 k-mesh, light settings) to 43 s (8 atoms, 432 k-points, spin-polarised, light settings) on 4 vCPUs (Intel Xeon), summing to 3.1 min.", "r²SCAN single point (8 atoms, 864 k-points, spin-polarised): 10 s on 16 vCPUs (AMD EPYC).", "r²SCAN relaxation, 3 runs (4 atoms, 8×8×8 k-mesh): from 14 s (4 steps) to 32 s (spin-polarised, 5 steps) on 4 vCPUs (Intel Xeon), summing to 66 s.", "r²SCAN relaxation, 3 runs (spin-polarised, 4 steps): from 22 s to 38 s (both of those: 4 atoms, 15×15×15 k-mesh) on 16 vCPUs (Intel Xeon), summing to 82 s.", "r²SCAN single point with band energies (8 atoms, 864 k-points, bands at 180 k-points, spin-polarised): 44 s on 16 vCPUs (Intel Xeon).", "r²SCAN single point with density of states (8 atoms, 196 k-points, 1,568-point k-mesh for the density of states, spin-polarised): 10 s on 16 vCPUs (AMD EPYC).", "r²SCAN+SOC single point with density of states (8 atoms, 196 k-points, 1,568-point k-mesh for the density of states): 2.1 min on 16 vCPUs (Intel Xeon).", "Together these used 90 vCPU-minutes."]}}